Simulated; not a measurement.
{"formula": "Sr2CdUO6", "space_group": "P2_1/c", "property": "electronic permittivity and Born charges", "method": {"name": "HSE06 perturbation theory, with the ions held, on the structure from r²SCAN", "program": "dft", "known_error": "In our tests of HSE06 on 19 crystals without moments, the electronic permittivity was typically 2% from the measured one, and at worst 35% too low, but no tested crystal had Pa or a heavier actinide."}, "notes": ["The indices and the reflectance, at normal incidence, hold well below the gap and above the vibrations, and the polarisability is by Clausius and Mossotti's relation. A single permittivity is a mean over directions, and the single index and the reflectance follow from the mean electronic permittivity. The principal indices are listed lowest first, and the birefringence is their spread.", "Tensors have x along a and y in the plane of a and b, and a Born tensor is that of the atom at its site's listed position, with a row for each direction of the field. An element's sites are numbered in the structure's order.", "The structure's stability wasn't tested in HSE06.", "The values leave out spin–orbit coupling.", "The remaining notes are on the crystal's structure and ground state.", "Where empty 5f levels set the gap, that in r²SCAN can be far narrower than a hybrid functional's, and we haven't tested it against measurement.", "With spin–orbit coupling a gap in r²SCAN is usually too narrow, so it needn't be nearer the real one than the gap without."], "values": {"electronic_permittivity": 3.9, "refractive_index": 1.98, "principal_refractive_indices": [1.964, 1.978, 1.986], "birefringence": 0.021, "reflectance_below_the_gap": 0.108, "electronic_polarisability_Å3_per_formula_unit": 17.6, "electronic_permittivity_tensor": [[3.93, 0, 0.03], [0, 3.91, 0], [0.03, 0, 3.87]], "born_charges_e": [{"site": "Sr", "mean": 2.5, "tensor": [[2.56, 0.12, 0.13], [0.19, 2.51, 0.04], [-0.07, 0.17, 2.43]]}, {"site": "Cd", "mean": 2.88, "tensor": [[2.83, 0.24, -0.35], [-0.23, 2.95, 0.05], [0.35, 0.14, 2.86]]}, {"site": "U", "mean": 5.63, "tensor": [[5.68, 0.26, 0.39], [-0.06, 5.56, -0.17], [-0.18, -0.16, 5.65]]}, {"site": "O1", "mean": -2.24, "tensor": [[-2.92, 1.02, -0.29], [1.08, -2.28, 0.21], [-0.28, 0.12, -1.53]]}, {"site": "O2", "mean": -2.26, "tensor": [[-2.21, -1.09, -0.33], [-1.03, -3.04, -0.51], [-0.3, -0.42, -1.53]]}, {"site": "O3", "mean": -2.25, "tensor": [[-1.69, 0.05, 0.47], [0.11, -1.44, 0.3], [0.57, 0.28, -3.62]]}]}, "structure": {"cell": {"a": 5.902, "b": 6.06, "c": 10.219, "beta": 124.8}, "sites": [["Sr", "4e", 0.2344, 0.0493, 0.7476], ["Cd", "2a", 0, 0, 0], ["U", "2d", 0.5, 0, 0.5], ["O", "4e", 0.1677, 0.19, 0.4526], ["O", "4e", 0.2547, 0.7191, 0.4424], ["O", "4e", 0.3637, 0.0391, 0.2633]], "relaxed_in": "r²SCAN", "starting_structure": "a calculated one from the Materials Project"}, "ground_state": {"method": "r²SCAN", "program": "dft", "energy_above_hull_meV_per_atom": 2, "magnetic_order": "none"}, "run_times": {"this_property": ["HSE06 single point (20 atoms, 18 k-points): 63 s on 16 vCPUs (AMD EPYC).", "HSE06 DFPT permittivity and Born charges with their ground state (20 atoms, 18 k-points): 7.3 min on 16 vCPUs (Intel Xeon).", "Together these used 2.2 vCPU-hours."]}}